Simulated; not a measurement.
{"formula": "La4Ti3O8S4", "space_group": "C2", "property": "band gap under pressure", "method": {"name": "r²SCAN, from cells of slightly less and more volume with the shape and atoms relaxed, at 0 K", "program": "dft", "known_error": "In our tests of r²SCAN on nine mostly stiff crystals without moments, the gap's dE/d ln V was on average 1.0 eV from the measured one and its dE/dP 7 meV per GPa, though a soft crystal's error per GPa can be many times that."}, "notes": ["The remaining notes are on the crystal's structure and ground state.", "The gap in r²SCAN is typically 20 to 30% too narrow, by our tests."], "values": {"gap_slope_with_pressure_meV_per_GPa": -54.7, "gap_slope_with_log_volume_eV": 5.08, "least_direct_gap_slope_with_log_volume_eV": 5.28, "hydrostatic_bulk_modulus_GPa": 92.8}, "structure": {"cell": {"a": 18.589, "b": 3.938, "c": 17.874, "beta": 110.3}, "sites": [["La", "4c", 0.0503, 0.0049, 0.1843], ["La", "4c", 0.1341, 0.991, 0.4388], ["La", "4c", 0.1876, 0, 0.6771], ["La", "4c", 0.2031, 0.4877, 0.0707], ["Ti", "2a", 0, 0.5832, 0], ["Ti", "2b", 0, 0.3107, 0.5], ["Ti", "4c", 0.0099, 0.5327, 0.6884], ["Ti", "4c", 0.1493, 0.4608, 0.8277], ["O", "4c", 0.0054, 0.988, 0.3106], ["O", "4c", 0.0407, 0.4856, 0.4244], ["O", "4c", 0.0433, 0.4871, 0.8064], ["O", "4c", 0.0651, 0.4962, 0.103], ["O", "4c", 0.075, 0.0282, 0.5507], ["O", "4c", 0.1141, 0.5008, 0.7036], ["O", "4c", 0.1644, 0.0006, 0.8212], ["O", "4c", 0.2154, 0.4905, 0.9343], ["S", "4c", 0.0798, 0.9839, 0.9714], ["S", "4c", 0.1312, 0.4943, 0.3101], ["S", "4c", 0.2123, 0.503, 0.5647], ["S", "4c", 0.2166, 0.9957, 0.1989]], "relaxed_in": "r²SCAN", "starting_structure": "a calculated one from the Materials Project"}, "ground_state": {"method": "r²SCAN", "program": "dft", "energy_above_hull_meV_per_atom": 0, "band_gap_eV": 1.57, "magnetic_order": "none"}, "notes_on_the_results": {"notes": ["With 2% less and more volume (steps of 0.02 in ln V), and the shape and atoms relaxed, the pressure changes by +1.99 and −1.72 GPa, which is a bulk modulus of 92.8 GPa. Each 1% of volume changes a by 0.47%, b by 0.39% and c by 0.23%, and the angles too.", "The r²SCAN gap changes by −104 meV when squeezed and by +99 meV when stretched, so dE/d ln V is 5.08 eV and dE/dP is −54.7 meV per GPa.", "The least direct gap changes by −108 meV when squeezed and by +103 meV when stretched, so its dE/d ln V is 5.28 eV and its dE/dP is −56.9 meV per GPa."]}, "run_times": {"this_property": ["r²SCAN relaxation in a fixed cell, 9 runs (38 atoms, 80 k-points): from 44 s (4 steps) to 3.4 min (6 steps) on 16 vCPUs, summing to 18 min.", "r²SCAN single point with band energies, 3 runs (38 atoms, 24 k-points, bands at 27 k-points): 16 to 47 s each on 16 vCPUs, summing to 95 s.", "Together these used 5.3 vCPU-hours."]}}